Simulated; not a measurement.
{"series": "Exchange of OEt in SiMe3(OEt) with a co-reactant, in the gas", "what_changes": "the co-reactant", "about": "These values are gathered from the members' own records, and the series may have further members that aren't given here. A pair of members is compared in the methods that have both. The methods disagree on it if two put it in opposite orders, each by more than any stated margin, and it's otherwise too close to tell if one is within that margin. Signs are counted likewise. A percentage is null where the mean size is within the margin. Agreement between methods doesn't show that they're right.", "quantities": [{"quantity": "the reaction's enthalpy at 298 K, in kJ/mol", "methods_and_checks": ["Single points, in Gaussian bases, on PBE0-D3(BJ) structures, with shared vibrational and spin–orbit terms. CCSD(T) is in a triple-zeta basis, with MP2's correction to quadruple zeta. A member may never have been made. The check that follows covers only the members that are marked as within it. On 30 measured exchange enthalpies (nearly all the mean, per ligand, of replacing all of a centre's halides, methyls or hydrides with HF or water), ωB97M-V is off by a mean of 5 kJ/mol (11%), and passes the marks that were set beforehand."], "members": [{"member": "HF, which leaves F on the centre and gives H–OEt", "ωB97M-V": -45.0, "PBE0-D3(BJ)": -43.4, "r²SCAN-D4": -47.9, "ωB97M(2)": -43.7, "CCSD(T)": -42.1}, {"member": "NH3, which leaves NH2 on the centre and gives H–OEt", "ωB97M-V": 51.3, "PBE0-D3(BJ)": 48.1, "r²SCAN-D4": 52.8, "ωB97M(2)": 51.7, "CCSD(T)": 52.8}, {"member": "H2O, which leaves OH on the centre and gives H–OEt", "ωB97M-V": 5.5, "PBE0-D3(BJ)": 4.9, "r²SCAN-D4": 4.2, "ωB97M(2)": 5.9, "CCSD(T)": 7.1}], "agreement": {"margin": 4.0, "all methods": {"on_each_member's_sign": {"agree": 3, "disagree": 0}, "on_each_pair's_order": {"agree": 3, "disagree": 0}}, "PBE0-D3(BJ) against ωB97M-V": {"on_each_member's_sign": {"agree": 3, "disagree": 0}, "on_each_pair's_order": {"agree": 3, "disagree": 0}, "mean_difference": -0.733, "mean_absolute_difference_as_percent_of_the_mean_size": 5.3, "mean_absolute_difference_in_changes_between_members_as_percent_of_their_mean_size": 5.0}, "r²SCAN-D4 against ωB97M-V": {"on_each_member's_sign": {"agree": 3, "disagree": 0}, "on_each_pair's_order": {"agree": 3, "disagree": 0}, "mean_difference": -0.9, "mean_absolute_difference_as_percent_of_the_mean_size": 5.6, "mean_absolute_difference_in_changes_between_members_as_percent_of_their_mean_size": 4.6}, "ωB97M(2) against ωB97M-V": {"on_each_member's_sign": {"agree": 3, "disagree": 0}, "on_each_pair's_order": {"agree": 3, "disagree": 0}, "mean_difference": 0.7, "mean_absolute_difference_as_percent_of_the_mean_size": 2.1, "mean_absolute_difference_in_changes_between_members_as_percent_of_their_mean_size": 0.9}, "CCSD(T) against ωB97M-V": {"on_each_member's_sign": {"agree": 3, "disagree": 0}, "on_each_pair's_order": {"agree": 3, "disagree": 0}, "mean_difference": 2.0, "mean_absolute_difference_as_percent_of_the_mean_size": 5.9, "mean_absolute_difference_in_changes_between_members_as_percent_of_their_mean_size": 1.5}}}, {"quantity": "the saddle point's enthalpy over the separate reactants at 298 K, in kJ/mol", "methods_and_checks": ["Single points, in Gaussian bases, on PBE0-D3(BJ) structures, with shared vibrational and spin–orbit terms. CCSD(T) is in a triple-zeta basis, with MP2's correction to quadruple zeta. A member may never have been made. The check that follows covers only the members that are marked as within it. A check on 9 measured activation energies (of β-hydride elimination from alkyls of B, Al and Ga, and of the decay of SiH4, Si2H6 and GeH4) missed its marks, as only 5 gave a saddle in PBE0. With ωB97M-V added for such saddles, 9 of the same cases give one, and ωB97M-V is off by a mean of 10 kJ/mol (6.3%), and most on Si2H6, whose saddle lies under its products. Its changes between like molecules are 83% off, and too few are clear for a verdict. Any complex of the two reactants isn't calculated here. Where a Lewis acid meets a base such as NH3 or H2O, the barrier from their complex can be higher by 100 kJ/mol or more."], "members": [{"member": "HF, which leaves F on the centre and gives H–OEt", "ωB97M-V": 64.9, "PBE0-D3(BJ)": 66.3, "r²SCAN-D4": 58.9, "ωB97M(2)": 70.6, "CCSD(T)": 75.1}, {"member": "NH3, which leaves NH2 on the centre and gives H–OEt", "ωB97M-V": 143.3, "PBE0-D3(BJ)": 133.0, "r²SCAN-D4": 133.9, "ωB97M(2)": 146.6, "CCSD(T)": 148.3}, {"member": "H2O, which leaves OH on the centre and gives H–OEt", "ωB97M-V": 120.4, "PBE0-D3(BJ)": 116.9, "r²SCAN-D4": 112.7, "ωB97M(2)": 124.5, "CCSD(T)": 125.5}], "agreement": {"margin": 4.0, "all methods": {"on_each_member's_sign": {"agree": 3, "disagree": 0}, "on_each_pair's_order": {"agree": 3, "disagree": 0}}, "PBE0-D3(BJ) against ωB97M-V": {"on_each_member's_sign": {"agree": 3, "disagree": 0}, "on_each_pair's_order": {"agree": 3, "disagree": 0}, "mean_difference": -4.13, "mean_absolute_difference_as_percent_of_the_mean_size": 4.6, "mean_absolute_difference_in_changes_between_members_as_percent_of_their_mean_size": 14.9}, "r²SCAN-D4 against ωB97M-V": {"on_each_member's_sign": {"agree": 3, "disagree": 0}, "on_each_pair's_order": {"agree": 3, "disagree": 0}, "mean_difference": -7.7, "mean_absolute_difference_as_percent_of_the_mean_size": 7.0, "mean_absolute_difference_in_changes_between_members_as_percent_of_their_mean_size": 4.3}, "ωB97M(2) against ωB97M-V": {"on_each_member's_sign": {"agree": 3, "disagree": 0}, "on_each_pair's_order": {"agree": 3, "disagree": 0}, "mean_difference": 4.37, "mean_absolute_difference_as_percent_of_the_mean_size": 4.0, "mean_absolute_difference_in_changes_between_members_as_percent_of_their_mean_size": 3.1}, "CCSD(T) against ωB97M-V": {"on_each_member's_sign": {"agree": 3, "disagree": 0}, "on_each_pair's_order": {"agree": 3, "disagree": 0}, "mean_difference": 6.77, "mean_absolute_difference_as_percent_of_the_mean_size": 6.2, "mean_absolute_difference_in_changes_between_members_as_percent_of_their_mean_size": 6.6}}}]}